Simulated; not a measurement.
{"formula": "Ba3P3O10Cl", "space_group": "Pca2_1", "property": "the gap in a hybrid made for molecules, with unscreened exchange at long range", "method": {"name": "a long-range corrected hybrid, starting from the crystal as relaxed in r²SCAN", "program": "dft", "settings": {"hybrid": "CAM-B3LYP"}, "run_in": "CAM-B3LYP", "as_run": ["The DFT code calculated the crystal as relaxed in r²SCAN, with no atom moved, in CAM-B3LYP, which has 19% exact exchange at short range and 65% at long range, with parameters fitted to molecules."], "in_general": "CAM-B3LYP (Yanai et al., 2004) and LC-ωPBE (Vydrov and Scuseria, 2006) lack a crystal's screening. Spin–orbit coupling and zero-point motion are left out. Allowing for those, in our tests CAM-B3LYP's gaps were 1 to 3 eV too wide in semiconductors and main-group oxides, and LC-ωPBE's 4 to 5, reaching 5 and 7 with partly filled d shells. CAM-B3LYP was within about 1 eV in alkali halides and alkaline-earth fluorides. The DFT code gives the levels and the moments. Our own scripts find the band edges, taking levels between the k-mesh's points from a like hybrid of shorter range."}, "notes": ["The DFT code calculated the crystal as relaxed in r²SCAN, with no atom moved, in CAM-B3LYP, which has 19% exact exchange at short range and 65% at long range, with parameters fitted to molecules."], "values": {"band_gap_by_CAM-B3LYP_in_eV": 10.1}, "structure": {"cell": {"a": 14.265, "b": 5.607, "c": 14.203}, "sites": [["Ba", "4a", 0.0582, 0.0126, 0], ["Ba", "4a", 0.1838, 0.5013, 0.4265], ["Ba", "4a", 0.2027, 0.9981, 0.7127], ["P", "4a", 0.0327, 0.4997, 0.6537], ["P", "4a", 0.0833, 0.5132, 0.8605], ["P", "4a", 0.1789, 0.4904, 0.1306], ["O", "4a", 0.0085, 0.5159, 0.9361], ["O", "4a", 0.0243, 0.5377, 0.7637], ["O", "4a", 0.0484, 0.2415, 0.6315], ["O", "4a", 0.0686, 0.4099, 0.1247], ["O", "4a", 0.0988, 0.6769, 0.6103], ["O", "4a", 0.1381, 0.2809, 0.8577], ["O", "4a", 0.1469, 0.731, 0.8652], ["O", "4a", 0.1864, 0.7347, 0.0854], ["O", "4a", 0.2096, 0.4855, 0.2322], ["O", "4a", 0.2219, 0.2904, 0.072], ["Cl", "4a", 0.1204, 0.9979, 0.3605]], "relaxed_in": "r²SCAN", "starting_structure": "a measured one from the Crystallography Open Database"}, "notes_on_the_results": {"notes": ["Band gap (CAM-B3LYP): 10.10 eV, direct, at Γ. r²SCAN's own gap is 6.02 eV, and direct."]}, "run_times": {"this_calculation": ["CAM-B3LYP single point (68 atoms, 4 k-points): 3.0 min on 32 vCPUs (AMD EPYC).", "The DFT code, double-range-separated hybrid single point with band energies (68 atoms, 4 k-points, bands at 6 k-points): 7.6 min on 32 vCPUs (AMD EPYC).", "Together these used 5.7 vCPU-hours."]}}